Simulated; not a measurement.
{"formula": "CaSe", "space_group": "Fm-3m", "property": "the optical frequencies, with the atoms that move in each", "method": {"name": "lattice dynamics at Γ, starting from the crystal as relaxed in r²SCAN+rVV10", "program": "our DFT code", "run_in": "r²SCAN+rVV10", "as_run": ["Our DFT code calculated the vibrations at Γ from displacements in r²SCAN+rVV10, for the relaxed crystal."], "in_general": "The harmonic frequencies at the zone centre of the primitive cell are calculated in the ground state's own method and magnetic order, for a metal or an insulator. They leave out the longitudinal shift, anharmonicity and the rest of the zone, so they can't show that a crystal is stable. Against 15 or more crystals' measurements, r²SCAN's and HSE06's highest frequency was typically 2 or 3% off, more if soft. Our DFT code gives the force constants, or VASP the forces on displaced atoms, from which our own scripts take them. The scripts impose the crystal's symmetry and the acoustic sum rule, and find the modes."}, "notes": ["Our DFT code calculated the vibrations at Γ from displacements in r²SCAN+rVV10, for the relaxed crystal."], "values": {"lowest_optical_vibration_at_Γ_in_cm⁻¹": 186, "highest_vibration_at_Γ_without_the_longitudinal_shift_in_cm⁻¹": 186}, "structure": {"cell": {"a": 5.909}, "sites": [["Ca", "4a", 0, 0, 0], ["Se", "4b", 0.5, 0.5, 0.5]], "relaxed_in": "r²SCAN+rVV10", "starting_structure": "a measured one from the Crystallography Open Database"}, "notes_on_the_results": {"notes": ["Optical vibrations at Γ in cm⁻¹: 186 (×3). Its kinetic energy is 66% Ca and 34% Se. In a polar crystal these are the transverse frequencies.", "Each element's frequency in cm⁻¹, if one of its atoms moved in every primitive cell, all in step, with the other atoms held, as a root mean square over sites and directions: Ca 151 and Se 108. The root mean square of all the frequencies at Γ, with the three acoustic ones as zero, is 131 cm⁻¹."]}, "run_times": {"this_calculation": ["Our DFT code, r²SCAN+rVV10 finite-difference Γ-point phonons with their ground state (2 atoms, 6×6×6 k-mesh): 8 s on 4 vCPUs (AMD EPYC 9R45)."]}}